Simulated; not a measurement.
{"kind": "the pinning of a ferroelectric domain wall by a point defect", "material": "Hf₀.₅Zr₀.₅O₂ (ordered, in planes that alternate along c)", "phase": "the polar orthorhombic phase (Pca2₁), with its long axis a, its polar and spacer layers of oxygen stacked along b, and its polar axis c. Its non-polar parent is taken as the cubic fluorite", "condition": "on its own relaxed lattice", "wall": "180° wall on (100), with the tetragonal pattern reversed and the polar layers in register", "domains": "B is A under the operation (a,b,−c) about a cation's site of the cubic fluorite. The tetragonal pattern is the oxygen columns' alternating shift along a.", "route": "As the wall moves, the threefold oxygens pass through the cations' plane, into the next tetrahedron along c.", "defect": "a vacancy of O, with a charge of +2", "site": "at (0.25, 0.25, 0.25) of the non-polar parent's cell. The oxygen's site has 4 cation neighbours in A and 4 in B", "method": "Plane-wave PAW DFT at 0 K, with no applied field and no zero-point energy, in our DFT code, whose builds are named with the runs below. The main method is r²SCAN+rVV10, on whose forces the structures were relaxed. The periodic cell has 192 sites and two walls, and is 42 Å long. Its vectors are held at the clean cell's, midway through a step. The defect repeats every 7.1 Å along the wall, one to 51 Å², and every energy is for that area. A uniform background balances its charge, with no correction. Its images make a charged sheet, whose field can attract a wall that is more polarisable than a domain. One wall was put at 6 places, 2.6 Å apart. At each, the defect began on its own site, wherever the switching had carried that, and its diffusion wasn't searched. Deep in a domain the defect lies 10.4 Å or more from either wall. Each time DFT relaxed it, the learned potential PET-MAD then relaxed 11 shaken copies, and DFT tried the lowest other forms that it found, and those from the wall's other places, if any. PET-MAD also relaxed up to 20 starts each time with one nearby oxygen moved by about 1 Å. DFT tried up to three low forms from those, and any like forms from the other places, short of a hop, which lowered none of the structures. A wall's stated distance leaves out any slide or lean of under a fifth of a step. At its lowest place, the host's moves and any empty site count from a clean cell whose wall lies only about there, which can shift them by 0.1 Å or more. A climbing elastic band joins each place to the next. It began on the clean wall's path, and on another too where PET-MAD found a lower one from other orders of the moving rows. The values in r²SCAN, PBEsol, LDA and HSE06 are single points on the main method's structures, stretched to each one's own lattice, which tend to agree better than separate relaxations would. Our DFT code's energies are on a shifted 2×2×1 k-mesh, at a cutoff of 540 eV (510 in HSE06). Its search for lower electronic states was on for each of those points, which were closed shells, without spin.", "numerical_checks": "For 55 cases in AlN, GaN and ZnO, a cell of 1.5 or 2 times the area, with longer columns, changed 54 bindings by 0.012 eV on average (7% of their mean size, and 0.15 eV at most, though some under 0.04 eV rose by half or more), and one by 0.22 eV, or 46% (GaN's N vacancy with a charge of +3, which took another form in the wider cell). But the barrier through the defect, less the clean wall's, fell in 46 of the 47 that have one, on average by about 100% of its mean size, and in nine enough to change its sign. For three defects in PbTiO₃, at 2.25 times the area, those two changes were 27% and 87%. For six at HfO₂'s Pbca wall, at twice the area, they were 7% and 104%, and for a charged vacancy the second changed sign. At another of HfO₂'s (010) walls three bindings fell by 8 to 38%, most for a charged vacancy that had held the wall partway through a step. So barriers, and such bindings, hold only for the cell that is named. Other walls of fluorites, and the niobates, hadn't been compared so. In 16 cases VASP's bindings on the same structures differed by 4% on average. Three times as many shaken copies changed none of 15 defects in AlN, HfO₂ and PbTiO₃ by over 1 meV, but shakes can miss a lower form altogether. Only fluorites can have had such starts, and the method says if they did. ", "series": ["The 180° wall on (100), with the tetragonal pattern reversed and the polar layers in register, moving so that the threefold oxygens pass through the cations' plane, into the next tetrahedron along c, in Hf₀.₅Zr₀.₅O₂ (ordered, in planes that alternate along c), on its own relaxed lattice, with a defect at (0.25, 0.25, 0.25) of the non-polar parent's cell, in a supercell of 192 sites, changing the defect", "The 180° wall on (100), with the tetragonal pattern reversed and the polar layers in register, moving so that the threefold oxygens pass through the cations' plane, into the next tetrahedron along c, with a vacancy of O, with a charge of +2, at (0.25, 0.25, 0.25) of the non-polar parent's cell, in a supercell of 192 sites, changing the crystal"], "lab_check": "No measured wall energy, barrier or binding energy was found for HfO₂ or ZrO₂, so these values are unchecked. Of the first twelve 180° walls calculated in Hf₀.₅Zr₀.₅O₂, the main method's lowest is the one that is locally Pbca, which is the one that has been imaged (PMC8814215). That is a weak test, since earlier calculations agree. A preprint's line scans find more La at two of HfO₂'s walls than in the domains (arXiv:2603.15041), and our mark, set beforehand, was that La paired with a vacancy binds by over 0.05 eV at more than half of the walls. It does so at four of the six that were calculated, one of them by only 0.07 eV, and the other two give no binding, since the vacancy hops. That too is weak, as it tests only a sign, and our rule for telling a hop was settled after those runs.", "doubts": ["Some of these results are doubtful; see the notes after them."], "frame": "The wall lies in the xy plane, with the domain A above it and B below, and a step moves it upwards, so that B grows. From the non-polar parent, A's cations are shifted against its anions towards +x, and B's towards −x, and at a 90° wall both towards +z as well. A row is a line of atoms along x.", "meanings": "The binding energy is how far the lowest of the wall's places lies below the defect deep in the domain that it prefers. It's about zero or negative for a defect that repels the wall. It's counted from the named site, and another may be far lower even in a domain. The highest climb is the largest rise from any place to a later one as the wall passes, where steps beyond those calculated are taken to have the clean barrier.", "binding_energy_eV": {"r²SCAN+rVV10": 0.31, "r²SCAN": 0.363, "PBEsol": 0.303, "LDA": 0.234, "HSE06": 0.422}, "energy_deep_in_B_less_that_deep_in_A_eV": {"r²SCAN+rVV10": -0.061, "r²SCAN": -0.062, "PBEsol": -0.073, "LDA": -0.106, "HSE06": -0.054}, "clean_wall's_barrier_eV": {"r²SCAN+rVV10": 0.112, "r²SCAN": 0.105, "PBEsol": 0.116, "LDA": 0.138, "HSE06": 0.106}, "highest_climb_to_pass_the_defect_upwards_and_downwards_eV": {"r²SCAN+rVV10": [0.426, 0.483], "r²SCAN": [0.469, 0.531], "PBEsol": [0.429, 0.492], "LDA": [0.401, 0.478], "HSE06": [0.53, 0.582]}, "as_the_wall_passes": {"energies_eV": {"r²SCAN+rVV10": [0.0, -0.052, -0.037, -0.371, -0.284, -0.295, 0.027, -0.329, 0.003, -0.071, 0.055, -0.042, -0.061], "r²SCAN": [0.0, -0.062, -0.069, -0.425, -0.362, -0.403, -0.041, -0.369, -0.016, -0.075, 0.044, -0.041, -0.062], "PBEsol": [0.0, -0.043, -0.031, -0.376, -0.288, -0.311, 0.005, -0.34, 0.004, -0.065, 0.053, -0.04, -0.073], "LDA": [0.0, -0.028, 0.01, -0.34, -0.228, -0.226, 0.061, -0.326, 0.017, -0.08, 0.047, -0.067, -0.106], "HSE06": [0.0, -0.064, -0.065, -0.459, -0.401, -0.476, -0.063, -0.403, -0.009, -0.064, 0.054, -0.026, -0.054]}}, "in_r²SCAN+rVV10": {"clean_wall_energy_mJ_per_m2": 250, "single_domain": {"lattice_Å": {"a": 5.251, "b": 5.039, "c": 5.063}, "change_of_polarisation_as_the_wall_passes_by_Berry_phases_µC_per_cm2": 134.4}, "deep_in_A": {"a vacancy of O": {"distances_of_the_nearest_counter_ions_from_the_empty_site_Å": [2.31, 2.32, 2.39, 2.4]}, "furthest_move_of_a_host_atom": "O, by 0.36 Å"}, "deep_in_B": {"a vacancy of O": {"distances_of_the_nearest_counter_ions_from_the_empty_site_Å": [2.29, 2.3, 2.42, 2.5]}, "furthest_move_of_a_host_atom": "Zr, by 0.36 Å"}, "at_the_lowest_of_the_wall's_places": {"a vacancy of O": {"distances_of_the_nearest_counter_ions_from_the_empty_site_Å": [2.3, 2.36, 2.39, 2.4]}, "furthest_move_of_a_host_atom": "O, by 0.64 Å"}}, "from_the_last_filled_level_to_the_first_empty_one_on_the_k-mesh_deep_in_A_deep_in_B_and_at_the_lowest_place_eV": {"about": "The charged sheet bends the bands across this cell, which can narrow these by 1 eV or more, and in a squat cell its images can widen them. So they're neither the crystal's gap nor a lone defect's level.", "r²SCAN+rVV10": [2.51, 2.31, 2.54], "HSE06": [3.43, 3.25, 3.47], "with_the_walls_and_no_defect": {"r²SCAN+rVV10": 4.36, "HSE06": 5.48}}, "structure_in_r²SCAN+rVV10": {"about": "The atoms within 3.9 Å of the defect at the lowest of the wall's places, in Å from it.", "atoms": ["O 0.079 0.217 2.219", "O -2.245 0.038 0.111", "Zr 1.345 1.452 1.177", "Hf -1.362 1.500 -1.205", "O 0.169 0.610 -2.281", "O -0.499 2.269 0.474", "Hf -1.336 -1.120 1.632", "Zr 1.450 -1.065 -1.587", "O 2.429 -0.008 0.086", "O -0.726 -1.771 -1.782", "O -0.588 -2.738 0.714", "O 2.012 2.418 -0.634", "O 1.685 -2.915 -0.682", "O 2.043 -2.018 1.979", "O -2.370 0.245 -2.628", "O 2.579 0.384 2.713", "O -2.494 0.345 2.797", "O 2.683 0.471 -2.619"]}, "notes_on_the_results": {"doubts": ["From 1 of its places all or part of the flat wall leant or moved, as it relaxed or in the search for lower forms.", "Band 1 has a well on its way. Between its images the highest climbs, upwards and downwards, are 0.03 and 0.33 eV in r²SCAN+rVV10, while the other values count only its top and its ends."]}, "run_times": ["r²SCAN+rVV10 relaxation of the unit cell in our DFT code, with starts or steps proposed by the learned potential PET-MAD, and its Berry phases (12 atoms): 55 s on 8 vCPUs (AMD EPYC).", "r²SCAN+rVV10 relaxations and elastic bands of a clean wall in our DFT code, with starts or steps proposed by the learned potential PET-MAD and a rough term for long-range fields (96 atoms): 1,049 s on 16 vCPUs (AMD EPYC).", "r²SCAN+rVV10 single points in our DFT code, with a search for lower electronic states, 3 runs (96 to 192 atoms): 514 to 3,851 s each on 16 vCPUs (AMD EPYC, Intel Xeon).", "r²SCAN+rVV10 relaxations and elastic bands of the clean wall in the defect's cell, in our DFT code, with starts or steps proposed by the learned potential PET-MAD (192 atoms): 2,527 s on 32 vCPUs (AMD EPYC).", "r²SCAN+rVV10 relaxations of the defect with the wall at one place, in our DFT code, with starts or steps proposed by the learned potential PET-MAD, 8 runs (191 atoms): 375 to 3,430 s each on 16 vCPUs (AMD EPYC, Intel Xeon).", "r²SCAN+rVV10 relaxations in our DFT code, where the defect's forms at the wall's places differed, from each other's: 12 s on 16 vCPUs (Intel Xeon).", "a search by the learned potential PET-MAD for forms of the defect with one anion moved far, and r²SCAN+rVV10 relaxations in our DFT code of any low ones, 8 runs (191 atoms): 156 to 1,172 s each on 16 vCPUs (AMD EPYC, AMD EPYC 9R45, Intel Xeon).", "r²SCAN+rVV10 elastic bands of one step of the wall, in our DFT code, with starts or steps proposed by the learned potential PET-MAD, 5 runs (191 atoms): 1,336 to 3,085 s each on 16 vCPUs (AMD EPYC, Intel Xeon, Intel Xeon 6975P-C).", "r²SCAN relaxation of the unit cell in our DFT code, with starts or steps proposed by the learned potential PET-MAD, and its Berry phases (12 atoms): 61 s on 8 vCPUs (AMD EPYC).", "r²SCAN single points in our DFT code, with a search for lower electronic states, 2 runs (191 to 192 atoms): 1,567 to 3,337 s each on 16 vCPUs (AMD EPYC, Intel Xeon).", "PBEsol relaxation of the unit cell in our DFT code, with starts or steps proposed by the learned potential PET-MAD, and its Berry phases (12 atoms): 62 s on 8 vCPUs (AMD EPYC).", "PBEsol single points in our DFT code, with a search for lower electronic states, 2 runs (191 to 192 atoms): 370 to 1,257 s each on 16 vCPUs (AMD EPYC 9755, Intel Xeon).", "LDA relaxation of the unit cell in our DFT code, with starts or steps proposed by the learned potential PET-MAD, and its Berry phases (12 atoms): 55 s on 8 vCPUs (AMD EPYC).", "LDA single points in our DFT code, with a search for lower electronic states, 2 runs (191 to 192 atoms): 514 to 613 s each on 16 vCPUs (Intel Xeon).", "HSE06 relaxation of the unit cell in our DFT code, with starts or steps proposed by the learned potential PET-MAD (12 atoms): 60 s on 8 vCPUs (AMD EPYC).", "HSE06 single points in our DFT code, with a search for lower electronic states, 2 runs (191 to 192 atoms): 3,895 to 17,479 s each on 32 vCPUs (AMD EPYC, Intel Xeon)."]}